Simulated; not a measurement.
{"material": "amorphous P₀.₈Be₀.₂O₂.₂ on InAlAs₂", "family": "amorphous insulators on silicon, germanium and other cubic channels", "design": {"channel": "InAlAs2", "host": "P", "guest": "Be", "share": 0.2, "nitrogen": 0}, "what": "one periodic stack of amorphous P₀.₈Be₀.₂O₂.₂ and InAlAs₂(001), with two interfaces", "formula": "Al24Be10In24As40O122P40", "method": "A stack is periodic, with two abrupt interfaces on InAlAs₂(001), and has no native oxide, interlayer, hydrogen or fixed charge. Both of the channel's faces end in Al and In. The insulator has just enough extra anions to take the electrons of the faces' cut bonds. The channel is an unstrained, ordered cell of eight atoms, and not a random alloy. The insulator was melted and quenched between the faces by the learned potential PET-MAD, with every mass set to 25 u, under restraints that keep the channel whole, its back bonds free of anions, the anions apart and the film unpolarised. Then r²SCAN relaxed it for up to about eight steps at one k-point, with the channel's inner planes held, and lined up the two sides by the potentials at their atoms. The insulator's edges are medians over 6 cells of the glass alone, which PET-MAD quenched and r²SCAN relaxed. They are from PBE0 with 1/ε∞ of exact exchange, in one snapshot of PET-MAD's zero-point and 300 K vibrations. The channel's edges are HSE06's at r²SCAN's lattice, with the valence edge raised as spin–orbit coupling raises r²SCAN's. The code is our DFT code, but for the channel's lattice and spin–orbit shift and the glass's ε∞, which are VASP's.", "check_against_measurements": {"summary": "This method failed its check, against internal photoemission from one group on 12 channels and photoemission from seven groups on silicon. Between channels, a change in the insulator's conduction edge over the channel's valence edge was 0.68 eV off (root mean square), where 0.5 was allowed and predicting no change gives 0.70. A change of insulator was 0.69 eV off for electrons, against 0.64, and 0.87 for holes, against 0.92. Without silica, both were about twice as far off as predicting no change. Against internal photoemission, the conduction edges of insulators other than silica lay 0.5 eV too low on silicon, on average, and 0.5 eV too high on germanium. Barriers for holes were 0.7 eV too high on average, and Al₂O₃'s and HfO₂'s on silicon 0.9 to 2.3 eV too high. Nine of the alloy channels weren't compared, SiGe among them. The channel's gap, which the barrier for electrons subtracts, is unchecked, as are the density, the permittivity and the bonds.", "properties": {}}, "caveats": ["The potential feels no long-range field, and it sets where the ions near the interface end up, and so the interface's dipole. Melting eight pairs again in r²SCAN moved their mean barriers by up to 0.7 eV, and the standard errors leave that out.", "A stack has a gap if r²SCAN gives it over 0.3 eV at its one k-point. The others are averaged in, and the mean is unsound if they are the majority.", "By our own rule, a cell is partly crystallised if its cations' strongest Bragg peak is over half a perfect crystal's. Glassy ones have 0.15 to 0.4 of it, and some lie between.", "The hybrid's gaps of these glasses can miss those of real films by about 2 eV either way. Silica's is 9.9 eV against a measured 8.9 (Afanas'ev and Stesmans, 2000)."], "this_stack": {"electron_barrier_ev": 4.378, "hole_barrier_ev": 3.74, "r2scan_gap_at_one_k_point_ev": 0.03}, "mean_of_all_stacks": {"electron_barrier_ev": 3.425, "hole_barrier_ev": 4.693, "percent_with_a_gap": 50.0}, "partly_crystallised": false, "strongest_bragg_peak_of_the_cations": 0.215, "mean_atom_of_the_channel_faces": {"bonds_to_insulator_anions": 2.188, "bonds_to_insulator_cations": 0.062, "bonds_along_the_face": 0.125, "share_with_under_four_bonds": 0.25}, "largest_force_left_ev_angstrom": 0.261, "quench_ps": 14.1, "structure_from_learned_potential": {"lattice_angstrom": [[11.771, 0.0, 0.0], [0.0, 11.771, 0.0], [0.0, 0.0, 38.502]], "sites_fractional": [["Al", 0.9696, 0.0368, 0.3845], ["In", 0.2674, 0.2503, 0.3655], ["Al", 0.0098, 0.4451, 0.3979], ["In", 0.2674, 0.7657, 0.3657], ["Al", 0.5022, 0.961, 0.3917], ["In", 0.7589, 0.2787, 0.3668], ["Al", 0.5377, 0.5097, 0.4052], ["In", 0.7569, 0.7484, 0.3746], ["As", 0.1145, 0.3878, 0.3428], ["As", 0.4159, 0.1149, 0.3427], ["As", 0.1028, 0.9006, 0.3454], ["As", 0.3989, 0.6147, 0.3423], ["As", 0.5993, 0.4024, 0.3447], ["As", 0.8941, 0.1421, 0.336], ["As", 0.6172, 0.8799, 0.3407], ["As", 0.9046, 0.6178, 0.3459], ["Al", 0.0128, 0.2628, 0.3022], ["In", 0.2555, 0.0086, 0.3058], ["Al", 0.0004, 0.7546, 0.3071], ["In", 0.2551, 0.5094, 0.3042], ["Al", 0.5074, 0.2573, 0.3054], ["In", 0.7525, 0.0035, 0.3042], ["Al", 0.5027, 0.7492, 0.3051], ["In", 0.7559, 0.5113, 0.3065], ["As", 0.1142, 0.125, 0.2675], ["As", 0.3858, 0.375, 0.2675], ["As", 0.1142, 0.625, 0.2675], ["As", 0.3858, 0.875, 0.2675], ["As", 0.6142, 0.125, 0.2675], ["As", 0.8858, 0.375, 0.2675], ["As", 0.6142, 0.625, 0.2675], ["As", 0.8858, 0.875, 0.2675], ["Al", 0.0, 0.0, 0.2293], ["In", 0.25, 0.25, 0.2293], ["Al", 0.0, 0.5, 0.2293], ["In", 0.25, 0.75, 0.2293], ["Al", 0.5, 0.0, 0.2293], ["In", 0.75, 0.25, 0.2293], ["Al", 0.5, 0.5, 0.2293], ["In", 0.75, 0.75, 0.2293], ["As", 0.1142, 0.375, 0.1911], ["As", 0.3858, 0.125, 0.1911], ["As", 0.1142, 0.875, 0.1911], ["As", 0.3858, 0.625, 0.1911], ["As", 0.6142, 0.375, 0.1911], ["As", 0.8858, 0.125, 0.1911], ["As", 0.6142, 0.875, 0.1911], ["As", 0.8858, 0.625, 0.1911], ["Al", 0.0, 0.25, 0.1529], ["In", 0.25, 0.0, 0.1529], ["Al", 0.0, 0.75, 0.1529], ["In", 0.25, 0.5, 0.1529], ["Al", 0.5, 0.25, 0.1529], ["In", 0.75, 0.0, 0.1529], ["Al", 0.5, 0.75, 0.1529], ["In", 0.75, 0.5, 0.1529], ["As", 0.1142, 0.125, 0.1146], ["As", 0.3858, 0.375, 0.1146], ["As", 0.1142, 0.625, 0.1146], ["As", 0.3858, 0.875, 0.1146], ["As", 0.6142, 0.125, 0.1146], ["As", 0.8858, 0.375, 0.1146], ["As", 0.6142, 0.625, 0.1146], ["As", 0.8858, 0.875, 0.1146], ["Al", 0.006, 0.9942, 0.078], ["In", 0.2508, 0.2489, 0.0752], ["Al", 0.0057, 0.4921, 0.0758], ["In", 0.2604, 0.732, 0.074], ["Al", 0.4974, 0.0028, 0.0772], ["In", 0.7456, 0.2577, 0.074], ["Al", 0.4991, 0.5022, 0.0748], ["In", 0.7617, 0.7356, 0.0767], ["As", 0.1077, 0.3607, 0.036], ["As", 0.4048, 0.1356, 0.0369], ["As", 0.11, 0.8617, 0.0394], ["As", 0.3985, 0.6224, 0.0326], ["As", 0.6043, 0.3787, 0.0351], ["As", 0.9014, 0.1263, 0.0423], ["As", 0.6094, 0.865, 0.0433], ["As", 0.9069, 0.6266, 0.0384], ["Al", 0.963, 0.25, 0.9901], ["In", 0.2523, 0.0045, 0.0128], ["Al", 0.0086, 0.8012, 0.9843], ["In", 0.2855, 0.4524, 0.0037], ["Al", 0.4772, 0.24, 0.9755], ["In", 0.7595, 0.9937, 0.0135], ["Al", 0.5888, 0.825, 0.9824], ["In", 0.7388, 0.5274, 0.0059], ["O", 0.8249, 0.2972, 0.8518], ["O", 0.8246, 0.7557, 0.4272], ["P", 0.4949, 0.205, 0.6032], ["O", 0.7418, 0.1804, 0.4106], ["P", 0.3392, 0.5772, 0.5487], ["P", 0.902, 0.5656, 0.4925], ["P", 0.1227, 0.6022, 0.942], ["Be", 0.6411, 0.2314, 0.7886], ["O", 0.3877, 0.2461, 0.5807], ["O", 0.3211, 0.125, 0.7586], ["O", 0.4637, 0.1686, 0.524], ["O", 0.8596, 0.8864, 0.7038], ["O", 0.8578, 0.4048, 0.4048], ["O", 0.0259, 0.7493, 0.4504], ["P", 0.0739, 0.0322, 0.9519], ["P", 0.4182, 0.0709, 0.4556], ["O", 0.838, 0.9866, 0.4012], ["O", 0.3354, 0.9494, 0.6139], ["O", 0.1658, 0.6998, 0.8435], ["O", 0.0146, 0.9246, 0.7878], ["O", 0.9945, 0.9369, 0.966], ["P", 0.4799, 0.0066, 0.9338], ["O", 0.1936, 0.1478, 0.709], ["O", 0.4908, 0.7962, 0.5053], ["O", 0.2174, 0.9847, 0.8655], ["P", 0.5279, 0.9506, 0.703], ["O", 0.013, 0.186, 0.6787], ["P", 0.7437, 0.0565, 0.4202], ["P", 0.9829, 0.7653, 0.7767], ["O", 0.2564, 0.2358, 0.5267], ["O", 0.7986, 0.0796, 0.7341], ["Be", 0.7416, 0.4087, 0.5064], ["O", 0.8786, 0.7421, 0.9724], ["P", 0.5232, 0.4578, 0.5124], ["O", 0.8978, 0.896, 0.4723], ["O", 0.6621, 0.1087, 0.9861], ["O", 0.3875, 0.7014, 0.5534], ["O", 0.0357, 0.0048, 0.7145], ["O", 0.5157, 0.205, 0.7723], ["O", 0.4535, 0.3876, 0.4195], ["O", 0.8677, 0.5352, 0.4528], ["O", 0.6358, 0.3301, 0.8188], ["O", 0.3548, 0.5048, 0.5785], ["O", 0.4889, 0.0682, 0.7233], ["O", 0.2088, 0.1845, 0.4105], ["O", 0.0615, 0.3334, 0.4224], ["O", 0.647, 0.9745, 0.6915], ["P", 0.767, 0.7604, 0.9525], ["O", 0.4885, 0.2295, 0.6397], ["O", 0.1966, 0.622, 0.4638], ["O", 0.7684, 0.0572, 0.4597], ["P", 0.8745, 0.192, 0.6654], ["P", 0.847, 0.4197, 0.8691], ["O", 0.1235, 0.1617, 0.7696], ["P", 0.7131, 0.2009, 0.9619], ["O", 0.1972, 0.0035, 0.9619], ["O", 0.6033, 0.6637, 0.3927], ["O", 0.0617, 0.0421, 0.9132], ["P", 0.3259, 0.9287, 0.8752], ["O", 0.0465, 0.8391, 0.6732], ["P", 0.455, 0.1006, 0.7611], ["O", 0.3048, 0.3182, 0.4628], ["O", 0.667, 0.6921, 0.9739], ["O", 0.1995, 0.5165, 0.9567], ["O", 0.6928, 0.4402, 0.5884], ["O", 0.2338, 0.6241, 0.7862], ["O", 0.9389, 0.2379, 0.7501], ["O", 0.065, 0.5739, 0.4138], ["O", 0.1168, 0.2017, 0.4699], ["O", 0.6045, 0.2391, 0.5827], ["O", 0.4877, 0.9001, 0.9575], ["O", 0.3711, 0.9766, 0.91], ["O", 0.4455, 0.9698, 0.6689], ["O", 0.6249, 0.9286, 0.8272], ["P", 0.8978, 0.7748, 0.4581], ["P", 0.2397, 0.6049, 0.8233], ["O", 0.8348, 0.0709, 0.6672], ["O", 0.0326, 0.8011, 0.7356], ["O", 0.8134, 0.2616, 0.9801], ["P", 0.1735, 0.7453, 0.8821], ["P", 0.6851, 0.3116, 0.854], ["O", 0.296, 0.7966, 0.8855], ["O", 0.0402, 0.1447, 0.9691], ["P", 0.7856, 0.4374, 0.4381], ["O", 0.7724, 0.3546, 0.467], ["Be", 0.242, 0.2099, 0.4855], ["O", 0.1459, 0.0269, 0.659], ["P", 0.4265, 0.3189, 0.4526], ["P", 0.6513, 0.3532, 0.5654], ["O", 0.0044, 0.5532, 0.9298], ["O", 0.3086, 0.0952, 0.4734], ["O", 0.9134, 0.5066, 0.8521], ["P", 0.9222, 0.4512, 0.9415], ["P", 0.0938, 0.0895, 0.6889], ["Be", 0.1544, 0.5865, 0.4998], ["O", 0.0267, 0.5579, 0.4966], ["O", 0.629, 0.2278, 0.8772], ["O", 0.8154, 0.4998, 0.9557], ["O", 0.7221, 0.8831, 0.9647], ["O", 0.6317, 0.0006, 0.4112], ["O", 0.4767, 0.1969, 0.4467], ["P", 0.3927, 0.8125, 0.5296], ["O", 0.2442, 0.3263, 0.7434], ["O", 0.9937, 0.374, 0.9635], ["O", 0.7564, 0.1525, 0.9281], ["P", 0.9848, 0.8747, 0.706], ["P", 0.3891, 0.8695, 0.6474], ["O", 0.4427, 0.8145, 0.3967], ["P", 0.1248, 0.667, 0.4349], ["O", 0.3134, 0.064, 0.5607], ["O", 0.0115, 0.1257, 0.4176], ["O", 0.2817, 0.8502, 0.5173], ["Be", 0.0858, 0.97, 0.8803], ["O", 0.1756, 0.6371, 0.905], ["P", 0.7913, 0.9704, 0.4918], ["P", 0.3593, 0.186, 0.5439], ["P", 0.8119, 0.2056, 0.7366], ["P", 0.5161, 0.7257, 0.4181], ["O", 0.6104, 0.2818, 0.9571], ["Be", 0.1599, 0.8929, 0.6624], ["O", 0.7282, 0.2696, 0.7579], ["O", 0.9994, 0.9909, 0.8507], ["O", 0.2998, 0.5292, 0.8467], ["O", 0.6345, 0.5074, 0.5021], ["O", 0.8398, 0.0297, 0.5209], ["O", 0.8262, 0.9591, 0.8137], ["O", 0.4397, 0.1097, 0.9538], ["P", 0.0116, 0.2238, 0.7842], ["P", 0.7163, 0.0187, 0.8304], ["P", 0.3983, 0.9923, 0.5821], ["O", 0.7488, 0.0457, 0.8672], ["O", 0.4483, 0.8984, 0.5594], ["O", 0.6746, 0.4828, 0.4242], ["O", 0.45, 0.6177, 0.4278], ["P", 0.2243, 0.2057, 0.7456], ["O", 0.9508, 0.1232, 0.8033], ["O", 0.5045, 0.9973, 0.4729], ["O", 0.8591, 0.7529, 0.7738], ["O", 0.493, 0.8482, 0.7212], ["O", 0.4987, 0.0686, 0.5936], ["O", 0.0821, 0.8265, 0.8896], ["O", 0.7108, 0.4334, 0.8733], ["O", 0.2233, 0.5856, 0.5318], ["O", 0.0326, 0.3254, 0.8042], ["O", 0.3737, 0.3378, 0.9763], ["O", 0.8226, 0.2584, 0.699], ["O", 0.4593, 0.0001, 0.785], ["Be", 0.7786, 0.998, 0.6991], ["O", 0.8959, 0.3863, 0.9068], ["O", 0.4671, 0.7871, 0.6329], ["O", 0.4138, 0.9196, 0.8478], ["Be", 0.5019, 0.9468, 0.8186], ["O", 0.3997, 0.0266, 0.418], ["O", 0.6933, 0.8901, 0.4926], ["Be", 0.5632, 0.8737, 0.4804], ["O", 0.5276, 0.3939, 0.547], ["O", 0.8375, 0.4981, 0.5176], ["O", 0.6908, 0.1205, 0.8081], ["P", 0.9539, 0.9935, 0.8149], ["O", 0.5015, 0.3686, 0.4824], ["O", 0.4189, 0.5367, 0.5138], ["O", 0.5777, 0.0256, 0.9102], ["O", 0.7673, 0.7376, 0.9153], ["O", 0.8705, 0.2603, 0.6343], ["Be", 0.6811, 0.1101, 0.8964], ["O", 0.2751, 0.8364, 0.6627], ["O", 0.716, 0.3152, 0.5333], ["O", 0.1923, 0.7468, 0.413], ["O", 0.5772, 0.7937, 0.4447], ["O", 0.1055, 0.7109, 0.962], ["P", 0.1011, 0.2118, 0.4315], ["O", 0.8667, 0.6968, 0.4903]]}, "structure_after_r2scan": {"lattice_angstrom": [[11.771, 0.0, 0.0], [0.0, 11.771, 0.0], [0.0, 0.0, 38.502]], "sites_fractional": [["Al", 0.9843, 0.0195, 0.3845], ["In", 0.2685, 0.2369, 0.3677], ["Al", 0.0287, 0.4043, 0.4061], ["In", 0.2566, 0.7544, 0.3644], ["Al", 0.532, 0.8975, 0.4017], ["In", 0.7621, 0.2506, 0.3729], ["Al", 0.5603, 0.439, 0.4122], ["In", 0.7713, 0.7367, 0.3795], ["As", 0.1131, 0.3745, 0.3467], ["As", 0.4189, 0.1122, 0.3432], ["As", 0.1059, 0.8951, 0.3444], ["As", 0.4015, 0.6137, 0.3441], ["As", 0.61, 0.384, 0.3489], ["As", 0.8973, 0.1281, 0.3377], ["As", 0.6179, 0.863, 0.344], ["As", 0.914, 0.6149, 0.3459], ["Al", 0.0084, 0.2576, 0.3035], ["In", 0.2592, 0.0115, 0.3058], ["Al", 0.9984, 0.7523, 0.3062], ["In", 0.2534, 0.5066, 0.3062], ["Al", 0.5031, 0.2537, 0.3059], ["In", 0.7465, 0.9967, 0.3059], ["Al", 0.4985, 0.7454, 0.305], ["In", 0.7565, 0.5101, 0.3088], ["As", 0.1142, 0.125, 0.2675], ["As", 0.3858, 0.375, 0.2675], ["As", 0.1142, 0.625, 0.2675], ["As", 0.3858, 0.875, 0.2675], ["As", 0.6142, 0.125, 0.2675], ["As", 0.8858, 0.375, 0.2675], ["As", 0.6142, 0.625, 0.2675], ["As", 0.8858, 0.875, 0.2675], ["Al", 0.0, 0.0, 0.2293], ["In", 0.25, 0.25, 0.2293], ["Al", 0.0, 0.5, 0.2293], ["In", 0.25, 0.75, 0.2293], ["Al", 0.5, 0.0, 0.2293], ["In", 0.75, 0.25, 0.2293], ["Al", 0.5, 0.5, 0.2293], ["In", 0.75, 0.75, 0.2293], ["As", 0.1142, 0.375, 0.1911], ["As", 0.3858, 0.125, 0.1911], ["As", 0.1142, 0.875, 0.1911], ["As", 0.3858, 0.625, 0.1911], ["As", 0.6142, 0.375, 0.1911], ["As", 0.8858, 0.125, 0.1911], ["As", 0.6142, 0.875, 0.1911], ["As", 0.8858, 0.625, 0.1911], ["Al", 0.0, 0.25, 0.1529], ["In", 0.25, 0.0, 0.1529], ["Al", 0.0, 0.75, 0.1529], ["In", 0.25, 0.5, 0.1529], ["Al", 0.5, 0.25, 0.1529], ["In", 0.75, 0.0, 0.1529], ["Al", 0.5, 0.75, 0.1529], ["In", 0.75, 0.5, 0.1529], ["As", 0.1142, 0.125, 0.1146], ["As", 0.3858, 0.375, 0.1146], ["As", 0.1142, 0.625, 0.1146], ["As", 0.3858, 0.875, 0.1146], ["As", 0.6142, 0.125, 0.1146], ["As", 0.8858, 0.375, 0.1146], ["As", 0.6142, 0.625, 0.1146], ["As", 0.8858, 0.875, 0.1146], ["Al", 0.0011, 0.9999, 0.0774], ["In", 0.2486, 0.2521, 0.0754], ["Al", 0.0051, 0.4927, 0.0767], ["In", 0.2593, 0.7358, 0.075], ["Al", 0.4973, 0.0039, 0.0768], ["In", 0.7452, 0.257, 0.0751], ["Al", 0.4951, 0.5051, 0.0754], ["In", 0.7573, 0.7403, 0.0755], ["As", 0.0997, 0.3619, 0.0357], ["As", 0.4054, 0.1418, 0.0373], ["As", 0.1063, 0.8642, 0.04], ["As", 0.396, 0.6286, 0.0335], ["As", 0.5971, 0.3732, 0.0374], ["As", 0.903, 0.137, 0.0401], ["As", 0.6031, 0.8686, 0.04], ["As", 0.9022, 0.6239, 0.0383], ["Al", 0.9474, 0.2673, 0.9874], ["In", 0.2457, 0.015, 0.0159], ["Al", 0.0086, 0.8303, 0.9842], ["In", 0.2716, 0.4673, 0.0057], ["Al", 0.461, 0.2514, 0.977], ["In", 0.7555, 0.0063, 0.0133], ["Al", 0.5899, 0.8552, 0.9768], ["In", 0.7363, 0.515, 0.008], ["O", 0.8323, 0.3208, 0.8504], ["O", 0.8457, 0.7302, 0.4334], ["P", 0.5095, 0.1507, 0.6091], ["O", 0.7263, 0.1258, 0.4102], ["P", 0.3567, 0.5176, 0.5505], ["P", 0.9199, 0.5353, 0.4983], ["P", 0.1104, 0.6241, 0.9428], ["Be", 0.6404, 0.2476, 0.7849], ["O", 0.4045, 0.1825, 0.5847], ["O", 0.32, 0.1509, 0.7516], ["O", 0.4813, 0.0873, 0.5304], ["O", 0.8463, 0.8654, 0.711], ["O", 0.8809, 0.36, 0.4145], ["O", 0.0467, 0.7196, 0.4563], ["P", 0.0717, 0.0616, 0.9504], ["P", 0.4343, 0.009, 0.4579], ["O", 0.8618, 0.9558, 0.4027], ["O", 0.3503, 0.9025, 0.627], ["O", 0.1672, 0.7019, 0.8429], ["O", 0.0048, 0.9195, 0.7922], ["O", 0.9988, 0.9638, 0.9657], ["P", 0.4642, 0.0315, 0.9303], ["O", 0.1833, 0.1225, 0.7052], ["O", 0.5365, 0.7552, 0.5206], ["O", 0.2124, 0.9867, 0.8601], ["P", 0.5231, 0.9344, 0.7165], ["O", 0.0006, 0.1522, 0.6744], ["P", 0.7616, 0.0101, 0.4233], ["P", 0.9767, 0.7749, 0.7832], ["O", 0.2736, 0.157, 0.5317], ["O", 0.7884, 0.0703, 0.7345], ["Be", 0.7719, 0.3714, 0.518], ["O", 0.8698, 0.7804, 0.9822], ["P", 0.546, 0.3973, 0.5181], ["O", 0.9224, 0.8667, 0.4796], ["O", 0.6529, 0.1228, 0.9867], ["O", 0.4194, 0.6334, 0.5596], ["O", 0.0253, 0.9843, 0.7152], ["O", 0.5098, 0.2254, 0.7724], ["O", 0.4767, 0.3196, 0.4264], ["O", 0.8716, 0.5032, 0.4602], ["O", 0.6486, 0.3522, 0.8135], ["O", 0.3562, 0.4388, 0.5792], ["O", 0.4983, 0.0656, 0.73], ["O", 0.2301, 0.1527, 0.413], ["O", 0.096, 0.3052, 0.4315], ["O", 0.635, 0.9448, 0.6984], ["P", 0.7752, 0.7905, 0.9538], ["O", 0.4965, 0.1823, 0.645], ["O", 0.2139, 0.5901, 0.4645], ["O", 0.797, 0.026, 0.4619], ["P", 0.861, 0.1541, 0.6615], ["P", 0.8542, 0.4439, 0.8669], ["O", 0.119, 0.1633, 0.765], ["P", 0.6972, 0.2174, 0.9624], ["O", 0.1894, 0.0596, 0.9673], ["O", 0.6458, 0.625, 0.4], ["O", 0.0813, 0.0497, 0.9119], ["P", 0.3186, 0.9353, 0.8738], ["O", 0.0308, 0.8063, 0.6792], ["P", 0.4466, 0.1203, 0.7631], ["O", 0.3322, 0.2556, 0.4718], ["O", 0.6659, 0.7249, 0.9689], ["O", 0.183, 0.5396, 0.9599], ["O", 0.6776, 0.3897, 0.6033], ["O", 0.1792, 0.5917, 0.7873], ["O", 0.9315, 0.2303, 0.744], ["O", 0.0644, 0.5414, 0.4196], ["O", 0.1374, 0.1474, 0.4726], ["O", 0.6209, 0.1827, 0.5891], ["O", 0.485, 0.9237, 0.9526], ["O", 0.3528, 0.9947, 0.9085], ["O", 0.4245, 0.932, 0.6867], ["O", 0.6138, 0.951, 0.8244], ["P", 0.9191, 0.7468, 0.464], ["P", 0.1976, 0.5819, 0.8243], ["O", 0.8205, 0.0353, 0.6683], ["O", 0.0201, 0.7901, 0.7425], ["O", 0.7969, 0.2812, 0.9805], ["P", 0.1652, 0.7533, 0.8805], ["P", 0.6923, 0.3393, 0.8494], ["O", 0.2859, 0.8065, 0.8868], ["O", 0.0121, 0.1732, 0.9595], ["P", 0.8081, 0.3904, 0.4478], ["O", 0.8089, 0.3129, 0.4784], ["Be", 0.2608, 0.1438, 0.4897], ["O", 0.1334, 0.9867, 0.659], ["P", 0.452, 0.2542, 0.4599], ["P", 0.6643, 0.3062, 0.5761], ["O", 0.9888, 0.5801, 0.9325], ["O", 0.3225, 0.0304, 0.4746], ["O", 0.9321, 0.526, 0.8523], ["P", 0.907, 0.4763, 0.9418], ["P", 0.0832, 0.0606, 0.6865], ["Be", 0.1742, 0.5494, 0.5003], ["O", 0.0454, 0.5224, 0.4991], ["O", 0.6319, 0.263, 0.874], ["O", 0.7974, 0.5219, 0.9552], ["O", 0.724, 0.9154, 0.9614], ["O", 0.6661, 0.9231, 0.4208], ["O", 0.5019, 0.1317, 0.456], ["P", 0.4282, 0.7543, 0.5407], ["O", 0.2087, 0.3257, 0.7288], ["O", 0.9751, 0.4004, 0.9653], ["O", 0.7384, 0.1743, 0.9278], ["P", 0.9713, 0.8552, 0.7103], ["P", 0.3814, 0.8293, 0.6633], ["O", 0.4794, 0.759, 0.4084], ["P", 0.1347, 0.6347, 0.4371], ["O", 0.3323, 0.9953, 0.5704], ["O", 0.0265, 0.108, 0.4178], ["O", 0.3202, 0.795, 0.527], ["Be", 0.085, 0.9795, 0.8781], ["O", 0.163, 0.6489, 0.9052], ["P", 0.8118, 0.9423, 0.4956], ["P", 0.3768, 0.1114, 0.5495], ["P", 0.803, 0.1963, 0.732], ["P", 0.5523, 0.6652, 0.4261], ["O", 0.5931, 0.2967, 0.9592], ["Be", 0.1459, 0.8551, 0.6668], ["O", 0.7223, 0.2697, 0.7515], ["O", 0.9917, 0.015, 0.8512], ["O", 0.2435, 0.4999, 0.8485], ["O", 0.6563, 0.4531, 0.5102], ["O", 0.8499, 0.006, 0.5253], ["O", 0.817, 0.9712, 0.8154], ["O", 0.4224, 0.1274, 0.9531], ["P", 0.0051, 0.2247, 0.7779], ["P", 0.7058, 0.0387, 0.8292], ["P", 0.4168, 0.9316, 0.594], ["O", 0.7337, 0.0675, 0.8662], ["O", 0.4658, 0.8272, 0.5765], ["O", 0.6914, 0.4145, 0.4333], ["O", 0.4834, 0.5537, 0.4302], ["P", 0.2105, 0.2066, 0.7372], ["O", 0.9463, 0.1236, 0.798], ["O", 0.5113, 0.922, 0.4733], ["O", 0.8541, 0.7524, 0.7858], ["O", 0.5004, 0.853, 0.7442], ["O", 0.5168, 0.0117, 0.6035], ["O", 0.0724, 0.8356, 0.8851], ["O", 0.7187, 0.4649, 0.8667], ["O", 0.2479, 0.5442, 0.5315], ["O", 0.0206, 0.3278, 0.7975], ["O", 0.3607, 0.3513, 0.9799], ["O", 0.8125, 0.2338, 0.6928], ["O", 0.428, 0.0368, 0.7922], ["Be", 0.765, 0.9759, 0.7027], ["O", 0.8874, 0.4127, 0.9065], ["O", 0.4637, 0.741, 0.6564], ["O", 0.4158, 0.9187, 0.85], ["Be", 0.4878, 0.9626, 0.8189], ["O", 0.4253, 0.984, 0.4181], ["O", 0.7159, 0.8598, 0.4949], ["Be", 0.5885, 0.8157, 0.4875], ["O", 0.5464, 0.3342, 0.5528], ["O", 0.8599, 0.4736, 0.526], ["O", 0.6915, 0.1401, 0.8059], ["P", 0.9436, 0.0042, 0.816], ["O", 0.5318, 0.3052, 0.4887], ["O", 0.4393, 0.4733, 0.5173], ["O", 0.5546, 0.063, 0.9053], ["O", 0.8098, 0.7648, 0.9184], ["O", 0.8555, 0.2098, 0.6282], ["Be", 0.6672, 0.1406, 0.8941], ["O", 0.2598, 0.8026, 0.674], ["O", 0.7503, 0.2844, 0.5477], ["O", 0.1935, 0.7102, 0.412], ["O", 0.6006, 0.7125, 0.4588], ["O", 0.0976, 0.7381, 0.9603], ["P", 0.1244, 0.177, 0.4351], ["O", 0.8893, 0.6671, 0.4964]]}, "definitions": "The barrier for holes is the channel's valence edge less the insulator's, and that for electrons is the insulator's conduction edge less the channel's. By our own rule, the glass's valence edge passes over one filled level for every 20 anions, which in oxides usually puts it 0.2 to 0.7 eV under the highest, and with nitrogen can put it further. Its conduction edge passes over up to as many empty levels that are spread over fewer than ten atoms.", "run_times": ["r²SCAN and HSE06 on the channel's crystal in our DFT code (8 atoms): 322 s on 16 vCPUs (Intel Xeon).", "melt, quench and vibrations of the glass with PET-MAD, 6 runs (112 atoms): 1,100 to 1,653 s each on 4 vCPUs (Intel Xeon).", "r²SCAN relaxation of the glass in our DFT code, 6 runs (112 atoms): 494 to 1,144 s each on 16 vCPUs (AMD EPYC, Intel Xeon).", "levels of the glass in our DFT code, once with HSE06 and twice with dielectric-dependent PBE0, 6 runs (112 atoms): 180 to 362 s each on 16 vCPUs (AMD EPYC, Intel Xeon).", "melt and quench of the insulator on the channel with PET-MAD, 10 runs (260 atoms): 673 to 1,582 s each on 16 vCPUs (AMD EPYC, Intel Xeon).", "r²SCAN relaxation of the stack in our DFT code, 10 runs (260 atoms): 353 to 627 s each on 16 vCPUs (AMD EPYC, Intel Xeon)."]}